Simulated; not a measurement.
{"formula": "MnFeBr6", "space_group": "C2/c", "property": "altermagnetism and spin splitting", "method": {"name": "r²SCAN+U+rVV10 (U = 1.7 eV on Mn and 2.5 eV on Fe)", "program": "dft", "known_error": "Its classing of a given order agreed with a second analysis for all 137 antiferromagnets in our tests, so it is as sure as the calculated order and structure."}, "notes": ["These values belong to the calculated collinear order, which may well not be the real one, and another order would have others.", "The remaining notes are on the crystal's structure and ground state.", "In our tests on five chlorides and bromides, the gap in r²SCAN with a U was up to 1.5 eV too narrow.", "r²SCAN+U+rVV10 can choose the wrong magnetic order, or give one to a crystal that really has none."], "values": {"is_altermagnet": false, "largest_spin_moment_within_a_sphere_μB": 4.01}, "structure": {"cell": {"a": 6.601, "b": 10.952, "c": 12.263, "beta": 92.88}, "sites": [["Mn", "4e", 0, 0.1691, 0.25], ["Fe", "4e", 0, 0.5119, 0.25], ["Br", "8f", 0.146, 0.3342, 0.369], ["Br", "8f", 0.1708, 0.3412, 0.8752], ["Br", "8f", 0.1781, 0.0106, 0.3655]], "relaxed_in": "r²SCAN+U+rVV10 (U = 1.7 eV on Mn and 2.5 eV on Fe)", "starting_structure": "a calculated one, made by putting other elements into a structure from the Materials Project or the Crystallography Open Database and relaxing it with the learned potential PET-OMat"}, "ground_state": {"method": "r²SCAN+U+rVV10", "program": "dft", "energy_above_hull_meV_per_atom": 37, "magnetic_order": "antiferromagnetic"}, "notes_on_the_results": {"notes": ["In the calculated order, spins are opposed in all of the Fe–Mn pairs at 3.72 Å and in all at 3.75 Å. The real crystal's pattern can be another.", "It isn't an altermagnet, since an inversion takes one spin's atoms to the other's, which makes the two spins' bands the same at every k-point. None of the orders that were searched is one.", "The remaining notes are on the crystal's structure and ground state.", "The crystal's relaxation began in space group P-31c with 16 atoms in the primitive cell, and didn't keep that symmetry."]}}